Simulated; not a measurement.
{"formula": "GaAl2N3", "space_group": "Cc", "property": "point defect", "of": {"defect": "Si on Ga's site"}, "method": {"name": "HSE06 supercell at one k-point, with the atoms held where r²SCAN left them after a search in PBEsol, and corrected for its size", "program": "VASP 6.6.1, with our DFT code for the band gap and the permittivities, and pydefect 0.10.1 for the correction"}, "notes": ["Charges from +1 to −1 were calculated, in a supercell of 96 atoms whose images lie 10.8 Å apart. There, at one mean-value k-point, away from Γ, VASP relaxed eleven defect structures with PBEsol, and then, with r²SCAN, the best at each charge that the defect held. A relaxation stops, often at its first step in the second functional, once it is predicted to gain under 4 meV more in the first or 8 meV in the second, and that gain is counted. One that runs out of steps may have up to 50 meV left. The size correction (after Kumagai and Oba) uses a static permittivity of 8.5 to 8.6 by axis.", "Only the nearest neighbours are listed, so longer bonds may be left out.", "The remaining notes are on the crystal's structure and ground state.", "The gap in r²SCAN is typically 20 to 30% too narrow, by our tests."], "caution": "Some of these results are doubtful; see the notes after them.", "structure": {"cell": {"a": 5.403, "b": 9.359, "c": 5.404, "beta": 109.48}, "sites": [["Ga", "4a", 0, 0.0844, 0], ["Al", "4a", 0, 0.2512, 0.4998], ["Al", "4a", 0.4993, 0.0831, 0.4998], ["N", "4a", 0.3692, 0.4123, 0.118], ["N", "4a", 0.3716, 0.245, 0.6281], ["N", "4a", 0.3837, 0.083, 0.1286]], "relaxed_in": "r²SCAN", "starting_structure": "a calculated one from the Alexandria database"}, "values": {"host_band_gap_eV": 4.57, "stable_charges": [1, 0], "transition_levels": [{"charges": "+1/0", "above_valence_band_eV": 4.49, "below_conduction_band_eV": 0.07, "kind": "shallow donor"}]}, "ground_state": {"method": "r²SCAN", "program": "our DFT code", "energy_above_hull_meV_per_atom": 18, "magnetic_order": "none"}, "notes_on_the_results": {"notes": ["VASP then ran HSE06 on two of the defect's structures and on the perfect cell, with the atoms held. Those are the states that were stable in r²SCAN or might become so, and the hybrid hasn't tested any other charge. The valence-band top is the perfect cell's highest level, moved by r²SCAN's step from its k-point to the true top, and the gap of 4.6 eV is HSE06's by our DFT code.", "As the Fermi level rises through the gap, the defect's charge goes from +1 to 0. (+1/0) is shallow: no deeper state of its electron was found, and a hydrogen-like model with a calculated band mass of 0.38 free-electron masses binds it by roughly 0.071 eV. No negative state was found to be stable in the gap.", "Counting from the valence-band top, the study from r²SCAN's energies, in the same gap, has (+1/0) shallow, about 0.071 eV from the conduction-band bottom by a hydrogen-like model.", "At a charge of +1, it has 4 N at 1.78 Å, where Ga had 4 N at 1.95 Å.", "In HSE06 some of the charge is in a band at a charge of 0, so that state is left out.", "These further numbers aren't settled. A state at a charge of 0 isn't counted, since some of the charge is in a band. If it is counted, then by HSE06's own states, at +1 and 0, (+1/0) lies 0.26 eV inside the conduction band. The energy of so spread an electron depends on the cell. At its one k-point, the perfect crystal's lowest empty level lies 0.74 eV above the conduction-band bottom, and the electron gains up to 0.13 eV by exchange with itself.", "A shallow level's depth isn't the hybrid's own, since the model takes its mass and permittivity from the study in r²SCAN. HSE06 often makes so wide a gap too narrow, by a few tenths of an eV or, in the widest, by over 2 eV, so levels may lie further from one edge or both than is given, and one just inside the true gap may be missed.", "The remaining notes are on the crystal's structure and ground state.", "Another structure of this formula, one from the Materials Project in space group Cm, lies 12 meV per atom below the crystal."], "on_the_method": {"known_error": "Twenty donors' levels were 0.13 eV from measured ones on average, but the eight deeper than 0.1 eV were 0.3 off and the worst 1.2."}}, "run_times": {"this_property": ["Our DFT code, r²SCAN single point (12 atoms, 80 k-points): 8 s on 4 vCPUs (AMD EPYC).", "Our DFT code, HSE06 single point with band energies (12 atoms, 36 k-points, bands at 1 k-point): 21 s on 16 vCPUs (AMD EPYC).", "Our DFT code, r²SCAN single point with band energies (12 atoms, 135 k-points, bands at 4 k-points): 12 s on 4 vCPUs (AMD EPYC).", "Our DFT code, r²SCAN DFPT Γ-point phonons, permittivity and Born charges with their ground state (12 atoms, 80 k-points, further k-points of its own for the field's response): 26 s on 16 vCPUs (AMD EPYC).", "pydefect, finite-size charge corrections, 17 runs: 2 to 3 s each on 4 vCPUs (AMD EPYC), summing to 45 s.", "Its runs, timed or not, include those on the perfect crystal, and the semilocal search for the defect's structures."]}}